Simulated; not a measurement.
{"formula": "WPd3Pt12", "space_group": "P4/mmm", "property": "magnetic ground state among collinear orders", "method": {"name": "r²SCAN", "program": "dft", "known_error": "On metals with no moment on V to Ni or in an f shell in our tests, it told rightly whether a magnet has a net moment or is an antiferromagnet in 4 of 7, gave moments to 7 of 18 that have no magnetic order, and made weak magnets' moments several times too large. Its competing phases and elements may have used any of our builds. Put on one zero, their energies agreed within 0.13 meV per atom in nine of ten, but about one magnetic run in fifty ended in another state."}, "notes": ["The moments are spins alone, and a site's is that within a sphere whose radius is about 0.4 of its atom's shortest bond.", "A label such as Pd1 counts that element's sites, in the structure's order.", "The values with spin–orbit coupling rest on a further run, with no atom moved and the spins started along c. All the others leave it out."], "caution": "Some of these results are doubtful; see the notes after them.", "values": {"magnetic_order": "ferromagnetic", "kind_of_order_is_decided_in_this_method": false, "net_moment_μB_per_formula_unit": 1.37, "magnetisation_T": 0.066, "site_moments_μB": {"Pd1": 0.24, "Pd2": 0.1, "Pt2": 0.16, "Pt3": 0.08, "Pt5": 0.15}, "spin_polarisation_at_fermi_level_percent": -15, "with_spin_orbit": {"sizes_of_spin_moments_μB": {"Pd": 0.0}, "net_spin_moment_μB_per_formula_unit": 0.0}, "without_it_on_the_same_k_points": {"sizes_of_spin_moments_μB": {"Pd": 0.11}, "net_spin_moment_μB_per_formula_unit": 0.9}, "list_of_orders": [{"order": "spins opposed in all of the Pd1–Pd1 pairs at 15.70 Å (0.1 μB on Pt)", "energy_meV_per_magnetic_atom": -0.4}, {"order": "parallel spins (0.1 μB on Pt)", "energy_meV_per_magnetic_atom": 0}, {"order": "no moments", "energy_meV_per_magnetic_atom": 1.2}]}, "structure": {"cell": {"a": 3.934, "c": 15.698}, "sites": [["W", "1a", 0, 0, 0], ["Pd", "1b", 0, 0, 0.5], ["Pd", "2g", 0, 0, 0.25], ["Pt", "1c", 0.5, 0.5, 0], ["Pt", "1d", 0.5, 0.5, 0.5], ["Pt", "2h", 0.5, 0.5, 0.249], ["Pt", "4i", 0, 0.5, 0.1205], ["Pt", "4i", 0, 0.5, 0.3754]], "relaxed_in": "r²SCAN", "starting_structure": "a calculated one from the Alexandria database"}, "ground_state": {"method": "r²SCAN", "program": "dft", "energy_above_hull_meV_per_atom": 26}, "notes_on_the_results": {"notes": ["By their coarse meshes of k-points, the list's energies can be several meV off.", "The polarisation is averaged over about 0.1 eV, and is negative since it favours the minority spin.", "The magnetic order is undecided, since the lowest states are too close to rank with confidence. One of them has opposed spins and no net moment, and the values are for another. DFT often gives a metal weak moments that the real one lacks, so this one's may not be real.", "This is the lowest state found from seven collinear starts. The list's distances and energies, per magnetic atom, are from rougher runs with fewer k-points, on the structure relaxed from parallel spins. With the full k-points, and relaxed only where that promised a gain, the best other state lies within 0.1 meV per magnetic atom of it. The atoms that count as magnetic here are 1/3 of the Pd and 5/12 of the Pt.", "Its states at the Fermi level have no value with spin–orbit coupling, since the ground state and the further runs with it and without it don't all have the same net moment, which may or may not be the coupling's doing.", "The moments vanish in a run with spin–orbit coupling, so the magnetic order that is given may exist only without it."]}}